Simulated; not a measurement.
{"formula": "Sc4GaAsTe2", "space_group": "P2/m", "property": "orbital make-up of the electronic states", "method": {"name": "r²SCAN, with Löwdin's projections of the states", "program": "our DFT code", "known_error": "In our tests on 61 crystals, our DFT code and VASP agreed within 0.05 eV on a centre and 1 point on a share nine times in ten, but another choice of orbitals often changes a share by 10 to 60% of itself, and typically moves a centre by 0.1 eV, or by 0.3 for an early metal's d and 0.7 for a metal's p."}, "notes": ["Our DFT code projects the states on free atoms' orbitals, made orthogonal by Löwdin's method, and our own script averages over energy, so counts and shares are approximate.", "A shell's centre is the mean energy of the middle 80% of its filled states, over all its element's atoms, and its marks are the means around their 10% and 90% points. Its count includes its share of the bonds, so a formally empty shell has one too.", "Energies are from the Fermi level, and states are counted down to −17 eV. A shell may have gaps between its marks, so its centre is a mean and needn't be a level. Weight in a distant band can pull a mark far out, and the centre too.", "Densities of states are of both spins, and are converged to about 5%, except beside narrow peaks and in dips. Those at the Fermi level are averaged over about 0.1 eV, so beside a steep edge they take in its tail.", "The rest of the states lies in shells that aren't named, such as most elements' outer s, or in no orbital, as between the atoms. Most metals' empty p shells aren't projected on, so their neighbours' counts and shares take in part of that weight.", "The d shell of Sc is wide enough to take in part of the neighbours' states, so its weight in the filled states and at the Fermi level can be too high.", "These states are calculated without spin–orbit coupling, which would split Te 5p."], "values": {"filled_shells": {"Sc 3d": {"electrons_per_atom": 1.8, "centre_eV": -2.25, "lower_mark_eV": null, "upper_mark_eV": -0.4}, "Ga 4s": {"electrons_per_atom": 1.3, "centre_eV": -6.07, "lower_mark_eV": -6.8, "upper_mark_eV": -4.0}, "Ga 4p": {"electrons_per_atom": 2.7, "centre_eV": -1.27, "lower_mark_eV": -4.3, "upper_mark_eV": -0.4}, "As 4s": {"electrons_per_atom": 1.6, "centre_eV": -11.15, "lower_mark_eV": -11.4, "upper_mark_eV": -10.3}, "As 4p": {"electrons_per_atom": 4.1, "centre_eV": -3.02, "lower_mark_eV": -4.6, "upper_mark_eV": -2.0}, "Te 5s": {"electrons_per_atom": 1.7, "centre_eV": -12.1, "lower_mark_eV": -12.6, "upper_mark_eV": -10.9}, "Te 5p": {"electrons_per_atom": 4.7, "centre_eV": -3.7, "lower_mark_eV": -5.1, "upper_mark_eV": -2.2}}, "states_at_the_fermi_level_per_eV_per_atom": 0.27, "mean_states_per_eV_per_atom_in_ranges_from_the_fermi_level": {"−1.5 to 0 eV": 0.48, "−0.3 to 0 eV": 0.29, "0 to 0.3 eV": 0.24, "0 to 1.5 eV": 0.56}, "shares_at_the_fermi_level_percent": {"Sc 3d": 71, "Ga 4p": 18, "Te 5p": 6, "As 4p": 2, "the rest": 3}, "states_at_the_fermi_level_per_eV_per_atom_of_its_element": {"Sc 3d": 0.38, "Ga 4s": 0.001, "Ga 4p": 0.39, "As 4s": 0.001, "As 4p": 0.034, "Te 5s": 0.001, "Te 5p": 0.063}}, "structure": {"cell": {"a": 6.987, "b": 3.966, "c": 7.09, "beta": 108.74}, "sites": [["Sc", "2m", 0.2574, 0, 0.7847], ["Sc", "2n", 0.2399, 0.5, 0.2226], ["Ga", "1a", 0, 0, 0], ["As", "1e", 0.5, 0.5, 0], ["Te", "1f", 0, 0.5, 0.5], ["Te", "1g", 0.5, 0, 0.5]], "relaxed_in": "r²SCAN", "starting_structure": "a calculated one from the Alexandria database"}, "ground_state": {"method": "r²SCAN", "program": "our DFT code", "energy_above_hull_meV_per_atom": 60, "magnetic_order": "none"}, "notes_on_the_results": {"notes": ["Part of Sc 3d lies far down, among the s bands, which pull its lower mark down to −6.5 eV, so that isn't given as a value.", "Within 1.5 eV of the Fermi level the density of states, per eV and atom and averaged over about 0.1 eV, is highest (1.13) at the upper end of that range. Within 1.5 eV of the Fermi level it is lowest (0.17) at the lower end of that range."]}, "run_times": {"this_property": ["Our DFT code, r²SCAN single point with density of states (8 atoms, 324 k-points, 1,700-point k-mesh for the density of states): 31 s on 16 vCPUs (AMD EPYC)."]}}